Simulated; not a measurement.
{"formula": "CrO(PO4)", "space_group": "P-1", "property": "magnetic ground state among collinear orders", "method": {"name": "r²SCAN+U (U = 1 eV on Cr)", "program": "dft", "known_error": "On oxides and halides with a U in our tests, it told rightly whether a magnet has a net moment or is an antiferromagnet in 158 of 184, missed measured ordered moments by 0.3 μB on average, and gave an order to 10 of 11 that really have none. Its competing phases and elements may have used any of our builds. Put on one zero, their energies agreed within 0.13 meV per atom in nine of ten, but about one magnetic run in fifty ended in another state."}, "notes": ["The moments are spins alone, and a site's is that within a sphere whose radius is about 0.4 of its atom's shortest bond.", "A label such as Cr1 counts that element's sites, in the structure's order.", "In our tests on oxides, the gap in r²SCAN with a U missed measured ones by 0.5 eV on average, and was about as often too wide as too narrow."], "caution": "Some of these results are doubtful; see the notes after them.", "structure": {"cell": {"a": 6.898, "b": 7.202, "c": 7.195, "alpha": 86.93, "beta": 67.88, "gamma": 90.01}, "sites": [["Cr", "2i", 0.1893, 0.2799, 0.0438], ["Cr", "2i", 0.3021, 0.7838, 0.4415], ["P", "2i", 0.0394, 0.0901, 0.732], ["P", "2i", 0.4682, 0.4089, 0.264], ["O", "2i", -0.0054, 0.3621, 0.2009], ["O", "2i", 0.0428, 0.8196, 0.4213], ["O", "2i", 0.1169, 0.2502, 0.8213], ["O", "2i", 0.1371, 0.0248, 0.1043], ["O", "2i", 0.2276, 0.9674, 0.6299], ["O", "2i", 0.2896, 0.545, 0.3593], ["O", "2i", 0.3441, 0.4913, 0.8987], ["O", "2i", 0.3785, 0.2577, 0.172], ["O", "2i", 0.4596, 0.8806, 0.2482], ["O", "2i", 0.4692, 0.6897, 0.5755]], "relaxed_in": "r²SCAN+U (U = 1 eV on Cr)", "starting_structure": "a calculated one from the Alexandria database"}, "values": {"magnetic_order": "antiferromagnetic", "kind_of_order_is_decided_in_this_method": true, "net_moment_μB_per_formula_unit": 0.0, "site_moments_μB": {"Cr1": [0.83, -0.83], "Cr2": [0.83, -0.83], "O1": [0.19, -0.19], "O9": [0.19, -0.19]}, "list_of_orders": [{"order": "the ground state's order (spins opposed in half of the Cr1–Cr2 pairs at 3.96 Å, none of the Cr1–Cr1 pairs at 4.28 Å, none of the Cr2–Cr2 pairs at 4.46 Å and none of the Cr1–Cr2 pairs at 4.71 Å)", "energy_meV_per_magnetic_atom": -3.3}, {"order": "spins opposed in none of the Cr1–Cr2 pairs at 3.96 Å, all of the Cr1–Cr1 pairs at 4.28 Å, none of the Cr2–Cr2 pairs at 4.46 Å and none of the Cr1–Cr2 pairs at 4.71 Å", "energy_meV_per_magnetic_atom": -2.5}, {"order": "spins opposed in all of the Cr1–Cr2 pairs at 3.96 Å, all of the Cr1–Cr1 pairs at 4.28 Å, all of the Cr2–Cr2 pairs at 4.46 Å and none of the Cr1–Cr2 pairs at 4.71 Å", "energy_meV_per_magnetic_atom": -2.4}, {"order": "parallel spins", "energy_meV_per_magnetic_atom": 0}]}, "ground_state": {"method": "r²SCAN+U", "program": "dft", "energy_above_hull_meV_per_atom": 35}, "notes_on_the_results": {"notes": ["By their coarse meshes of k-points, the list's energies can be several meV off.", "Another structure of this formula, one from the Materials Project in space group P4/n, lies 8 meV per atom below the crystal.", "Spins are opposed in half of the Cr1–Cr2 pairs at 3.96 Å and in none of the Cr1–Cr1 pairs at 4.28 Å.", "This is the lowest state found from 35 collinear starts. The list's distances and energies, per Cr, are from rougher runs with fewer k-points, on the structure relaxed from parallel spins. With the full k-points, and relaxed only where that promised a gain, this state lies 3.3 meV per Cr below parallel spins. Relaxing this order promised next to no gain, so its structure is the one to which the parallel start relaxed. The list leaves out further states, from −2.3 up.", "The electrons with a U may settle in several states, and this is the lowest that a search found in this cell."]}}